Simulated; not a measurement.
{"subject": "Diffusion of one Si adatom on bare NiAl(110)", "series": ["Adatoms on bare NiAl(110), in which the adatom changes", "Si adatoms on bare faces of compounds and semiconductors, in which the substrate changes"], "substrate": "The cell has Al₃₂Ni₃₂ and one adatom, in 11.43 × 9.90 Å at 125°, and is 21.6 Å high. The slab was cut from the bulk crystal, with 4 atomic layers. The lowest 2 are held at the bulk's places. Its lattice constants are r²SCAN+rVV10's. The clean slab was relaxed in each semilocal method, also from one random shake, which found nothing lower by over 0.02 eV.", "method": {"r²SCAN+rVV10": "Plane-wave PAW in the DFT code, with a cutoff of 510 eV (the middle of a smooth one), 3 × 3 k-points centred on Γ, Gaussian smearing of 0.15 eV extrapolated to zero, and a dipole correction. Sites and saddles were run without spin, unless a test of each found a lower magnetic state. Each site and saddle is converged to 0.03 eV/Å on DFT's own forces, and each saddle's DFT curvature along its path is negative or nearly zero, unless a doubt says otherwise. Forces had an SCF tolerance of 1e-6 eV an atom, which is looser than the default. Each energy had the default, and the program's search for lower electronic states.", "rev-vdW-DF2": "Converged in the same way in the same cell, with a cutoff of 420 eV. Its points began at r²SCAN+rVV10's, and it had no search of its own for other sites or paths.", "RPBE": "Converged in the same way in the same cell, with a cutoff of 420 eV. Its points began at r²SCAN+rVV10's, and it had no search of its own for other sites or paths.", "search": "The learned potential PET-OMat-S v1.0.0, corrected to this case's 14 r²SCAN+rVV10 points, proposed the structures. From 5 unlike places it found 2 sites and traced 2 paths between sites. Exchange with the surface's atoms isn't covered. Every energy here is DFT's, but which sites a saddle joins, and the stability of each point in other directions, rest on that corrected potential.", "left_out": "The energies have no zero-point or thermal part, and no spin–orbit coupling. The cell is neutral, and the surface has no defects but those named."}, "known_errors": ["Against 87 measured barriers on flat faces, mostly of metals, r²SCAN+rVV10's median error is 26% (0.08 eV), more often too high than too low, which misses our mark of 20%. Between cases that share an adatom or a substrate and differ by over 0.1 eV, it has the right order in 169 of 186 pairs, with a mean error of 47% of the mean difference. The measurements have errors too, and those of different laboratories sometimes differ severalfold. Only 9 of them aren't on metals (Ge(001), Si(001), TiO2(110), graphene), and there the median error is 31% (0.09 eV), or 26% in PBEsol.", "Against 26 measured adsorption energies of metal atoms, nearly all on metals, r²SCAN+rVV10's median error is 26% (0.53 eV; always guessing the measured median gives 15%), and it binds too strongly in 21. That misses our mark of 10%.", "A harder search from other starts, begun on another potential, was made for 19 random cases of this sort (4 slower ones, on the less symmetric faces above all, had not ended, and may do worse). It changed 1 of 18 barriers by over 0.03 eV (+0.12 eV), and 3 more had a value in only one of the searches. Rearranged structures are only met by chance, and it met one over 0.1 eV below the usual search's lowest in 4 of those cases. In one its lowest site was 0.1 eV (3%) lower.", "Thicker or wider slabs of this sort weren't tried with an adatom."], "meanings": "An adsorption energy is from the clean slab and the free atom, and is negative where the atom binds. A barrier for hopping is the highest saddle on the lowest route that was found from the adatom's lowest site to a copy of it, less that site's energy. A structure counts as rearranged, and not as a site, if an atom of the slab has left its place, or if the adatom lies over 2 Å below where it would touch the slab from above (by covalent radii).", "energies_eV": {"barrier for hopping, in the easiest direction": {"r²SCAN+rVV10": 0.549, "rev-vdW-DF2": 0.468, "RPBE": 0.468}, "barrier for hopping, in any other direction": {"r²SCAN+rVV10": 0.678, "rev-vdW-DF2": 0.627, "RPBE": 0.596}, "adsorption energy": {"r²SCAN+rVV10": -4.559, "rev-vdW-DF2": -4.335, "RPBE": -3.915}}, "agreement_between_methods": ["The barrier for hopping spans 0.081 eV among these 3 methods, or 16% of their mean size.", "The adsorption energy spans 0.644 eV among these 3 methods, or 15% of their mean size.", "They agree on the sign of each energy that more than one of them gives."], "rates_per_second": {"about": "At 25, 100, 250 and 400 °C, for crossing one copy of that saddle from the site that its barrier counts from, by transition-state theory with no tunnelling or recrossing. Every method takes r²SCAN+rVV10's prefactors, which treat the adatom alone, on a held slab, as a quantum harmonic oscillator. The prefactors haven't been checked against measurements, and an error of 0.1 eV in a barrier changes a rate 49-fold at 25 °C and 5.6-fold at 400 °C.", "hopping, in the easiest direction": {"prefactor": "7.6e12, 7.5e12, 7.5e12, 7.4e12 (from vibrations of 5.0, 6.2 and 8.6 THz at the site, and 3.7 and 10.0 THz across the saddle)", "r²SCAN+rVV10": "4.0e3, 2.9e5, 3.8e7, 5.8e8", "rev-vdW-DF2": "9.3e4, 3.6e6, 2.3e8, 2.3e9", "RPBE": "9.3e4, 3.6e6, 2.3e8, 2.3e9", "fastest_over_slowest": "23, 12, 6, 4"}, "hopping, in any other direction": {"prefactor": "4.6e12, 4.5e12, 4.5e12, 4.5e12 (from vibrations of 5.0, 6.2 and 8.6 THz at the site, and 7.2 and 8.4 THz across the saddle)", "r²SCAN+rVV10": "1.6e1, 3.1e3, 1.3e6, 3.8e7", "rev-vdW-DF2": "1.1e2, 1.5e4, 4.1e6, 9.1e7", "RPBE": "3.8e2, 4.0e4, 8.2e6, 1.5e8", "fastest_over_slowest": "24, 13, 6.2, 4.1"}}, "routes_in_r²SCAN+rVV10": {"barrier for hopping, in the easiest direction": "The route runs along [001]. On the corrected potential the route has 1 move, of 2.9 Å, and advances by (2.9, 0.0) Å.", "barrier for hopping, in any other direction": "The route runs across [001]. On the corrected potential the route has 2 moves, of 2.5 and 2.5 Å, and advances by (0.0, -4.0) Å."}, "sites_and_saddles_in_r²SCAN+rVV10": {"lowest site": {"nearest_neighbours_A": "2 Ni at 2.24, 2 Al at 2.65", "height_over_the_clean_slab's_outermost_atom_A": 1.62, "most_displaced_atom_of_the_slab": "Ni, by 0.12 Å", "adatom's_Bader_charge_e": -0.2, "adatom's_Hirshfeld_moment_muB": 0.0, "change_in_the_work_function_eV": 0.07, "atoms_around_the_adatom_A": "Si 0.00 0.00 0.00; Ni 1.46 0.00 -1.70; Ni -1.47 0.00 -1.70; Al 0.00 2.09 -1.63; Al 0.00 -2.09 -1.63; Al 0.00 0.00 -3.67; Al 2.85 2.03 -1.63; Al 2.85 -2.03 -1.63; Al -2.85 -2.03 -1.62; Al -2.85 2.03 -1.63"}, "saddle of the hop in the easiest direction": {"energy_over_the_lowest_site_eV": 0.549, "nearest_neighbours_A": "1 Ni at 2.16", "height_over_the_clean_slab's_outermost_atom_A": 1.81, "most_displaced_atom_of_the_slab": "Ni, by 0.15 Å", "adatom's_Bader_charge_e": -0.08, "adatom's_Hirshfeld_moment_muB": 0.0, "change_in_the_work_function_eV": 0.05, "adatom's_rough_share_of_the_motion_along_the_path": 0.9, "atoms_around_the_adatom_A": "Si 0.00 0.00 0.00; Ni 0.07 -0.87 -1.97; Al -1.37 1.32 -1.82; Al 1.50 1.30 -1.81; Ni -2.74 -0.76 -1.97; Ni 2.89 -0.77 -1.98; Al -1.35 -2.83 -1.82; Al 1.50 -2.83 -1.82; Ni 0.08 3.31 -2.00; Ni 0.07 1.26 -3.92"}, "saddle of the hop in another direction": {"energy_over_the_lowest_site_eV": 0.678, "nearest_neighbours_A": "1 Ni at 2.32, 2 Al at 2.43", "height_over_the_clean_slab's_outermost_atom_A": 1.66, "most_displaced_atom_of_the_slab": "Al, by 0.23 Å", "adatom's_Bader_charge_e": -0.63, "adatom's_Hirshfeld_moment_muB": 0.0, "change_in_the_work_function_eV": 0.03, "adatom's_rough_share_of_the_motion_along_the_path": 0.74, "atoms_around_the_adatom_A": "Si 0.00 0.00 0.00; Ni 0.00 1.55 -1.73; Al -1.63 -0.42 -1.75; Al 1.63 -0.42 -1.75; Ni 0.00 -2.27 -1.73; Ni 0.00 -0.38 -3.74; Ni 2.93 1.66 -1.86; Ni -2.93 1.66 -1.86"}, "other site 1": {"energy_over_the_lowest_site_eV": 0.655, "nearest_neighbours_A": "2 Al at 2.40, 1 Ni at 2.44, 1 Ni at 2.45", "height_over_the_clean_slab's_outermost_atom_A": 1.59, "most_displaced_atom_of_the_slab": "Al, by 0.29 Å", "adatom's_Bader_charge_e": -0.7, "adatom's_Hirshfeld_moment_muB": 0.0, "change_in_the_work_function_eV": 0.02, "atoms_around_the_adatom_A": "Si 0.00 0.00 0.00; Al -1.69 -0.01 -1.70; Al 1.69 -0.01 -1.70; Ni 0.00 1.84 -1.61; Ni 0.00 -1.85 -1.61; Ni 0.00 -0.01 -3.66; Ni 2.96 2.05 -1.79; Ni -2.96 2.05 -1.79; Ni 2.96 -2.07 -1.79; Ni -2.96 -2.07 -1.79"}}, "clean_surface": {"work_function_eV": {"r²SCAN+rVV10": 4.87, "rev-vdW-DF2": 4.87, "RPBE": 4.61}, "top_layer's_d_band_centre_from_the_Fermi_level_eV": {"r²SCAN+rVV10": {"Ni": -1.64}}}, "free_atom": {"moment_muB": {"r²SCAN+rVV10": 2.0, "rev-vdW-DF2": 2.0, "RPBE": 2.0}}, "run_times": ["r²SCAN+rVV10 relaxation of a clean slab (64 atoms): 407 s on 16 vCPUs (AMD EPYC).", "search for sites and paths on the learned potential PET-OMat-S v1.0.0 (65 atoms): 48 s on 8 vCPUs (Intel Xeon).", "r²SCAN+rVV10 single points that steer the search in the DFT code, 2 runs (65 atoms): 14 to 15 s each on one H100.", "search for sites and paths on the learned potential PET-OMat-S v1.0.0, corrected to the DFT points so far, 3 runs (65 atoms): 97 to 117 s each on 8 vCPUs (Intel Xeon).", "r²SCAN+rVV10 points that settle a minimum, and its search for lower states, in the DFT code, 2 runs (65 atoms): 35 to 47 s each on one H100.", "r²SCAN+rVV10 points that settle a saddle, and its search for lower states, in the DFT code, 2 runs (65 atoms): 36 to 40 s each on one H100.", "r²SCAN+rVV10 single point of a clean slab, with the search for lower states, in the DFT code (64 atoms): 502 s on 16 vCPUs (AMD EPYC).", "r²SCAN+rVV10 states of a free atom in the DFT code (1 atoms): 153 s on 8 vCPUs (AMD EPYC).", "r²SCAN+rVV10 single points for the adatom's vibrations in the DFT code, 3 runs (65 atoms): 18 to 25 s each on one H100.", "rev-vdW-DF2 relaxation of a clean slab, 2 runs (64 atoms): 36 to 160 s each on 16 vCPUs (AMD EPYC).", "rev-vdW-DF2 single point of a clean slab, with the search for lower states, in the DFT code (64 atoms): 246 s on 16 vCPUs (Intel Xeon).", "rev-vdW-DF2 states of a free atom in the DFT code (1 atoms): 184 s on 8 vCPUs (AMD EPYC).", "rev-vdW-DF2 points that settle a minimum, and its search for lower states, in the DFT code (65 atoms): 30 s on one H100.", "rev-vdW-DF2 points that settle a saddle, and its search for lower states, in the DFT code, 2 runs (65 atoms): 28 to 35 s each on one H100.", "RPBE relaxation of a clean slab, 2 runs (64 atoms): 27 to 177 s each on 16 vCPUs (AMD EPYC).", "RPBE single point of a clean slab, with the search for lower states, in the DFT code (64 atoms): 148 s on 16 vCPUs (AMD EPYC).", "RPBE states of a free atom in the DFT code (1 atoms): 31 s on 8 vCPUs (AMD EPYC).", "RPBE points that settle a minimum, and its search for lower states, in the DFT code (65 atoms): 23 s on one H100.", "RPBE points that settle a saddle, and its search for lower states, in the DFT code, 2 runs (65 atoms): 26 to 28 s each on one H100."]}